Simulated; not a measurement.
{"material": "amorphous HfO₂", "defect": "interstitial Cl", "method": "These results are calculated by density functional theory, in the hybrid HSE06 unless a key names another functional. The film is modelled by 6 periodic cells, with no surface, which were chosen from 12 for a low energy and a wide gap. First the learned potential PET-MAD-S 1.6 quenched them from the melt at about 70 K/ps, with springs to keep hot anions from pairing. r²SCAN then aged each by keeping whichever of over 100 local disturbances lowered it, and r²SCAN+rVV10 relaxed it to zero stress. Plain r²SCAN then relaxed its atoms once more. Each site is a random hollow of a cell. The film only relaxes about the defect, and isn't melted or annealed with it, so an impurity that was there during growth may be bonded otherwise. The search can move the defect by a bond or more, and to another place at each charge. Our plane-wave PAW DFT code relaxed each charge at fixed volume and spin, first in r²SCAN (500 eV) from distorted starts and from the neighbouring charges' structures, and then in HSE06 (450 eV) from the best of those, at Γ. Spin–orbit coupling and zero-point motion are left out. Charged cells have Kumagai and Oba's correction, and vertical levels that of Gake et al., both in our own code, with the film's dielectric constants from perturbation theory in r²SCAN, at Γ in one to three of its cells.", "known_error": "In our tests, mostly on vacancies, H and main-group guests in oxides and nitrides, a site's thermodynamic level in HSE06 moved by 0.05 eV in VASP at the same structures (root mean square), by 0.2 in a cell four times as large, and by 0.2 with 60% more starts, which moved a mean of six sites by 0.1. Most hardly moved, and a few by 1 eV or more. Those starts moved HSE06's vertical levels by 0.4 eV, and formation energies in both HSE06 and r²SCAN by 0.2, apart from two sites in Si₃N₄. Where we compared them, HSE06's gaps of such cells lay from about 1.5 eV under measured ones (SiO₂ and AlN) to about 1 over (Nb₂O₅), so whether a level near an edge is in a real film's gap isn't settled.", "check_against_measurements": "In HSE06, eleven vertical levels in amorphous oxides were 0.9 eV from measured absorption, photoemission and detrapping energies (root mean square), which misses our bar of 0.6, though an absorption also has the attraction that these leave out. The error in a change was 1.2 eV, against 2.1 for predicting none. HSE06's thermodynamic levels in two silicate glasses failed against redox potentials in melts: under 80% of pairs were in order, and changes were worse than predicting none. A melt compensates each charge and these cells don't, and the errors follow the defect's charge, by about 1 eV for each unit.", "definitions": "A level is the Fermi level at which two relaxed charges are equal in energy, whatever barrier lies between them. A vertical level keeps the atoms of its first charge, and has no attraction between electron and hole. Each method's edges are its own highest filled and lowest empty levels of the same cell with nothing added. They can be tail states, and they and the film's own traps can lie on the miscoordinated atoms that a fast quench leaves. U is the level at which a charge gains an electron less that at which it loses one. It is given only at sites where every carrier is on or beside the defect, so its mean needn't be the difference of the mean levels. A carrier counts as spread if under about half of it lies in a sphere of 15 atoms' volume. So small a cell can't hold a shallow, hydrogen-like state. A state with no unpaired electron is spin-restricted. Each method has its own state of each charge, which is the lowest that it found, except that one with a spread carrier has to be 0.7 eV lower to count, and one with a carrier trapped elsewhere 0.5 eV. Charges that weren't tried can be lower, as the film itself can trap further carriers. A bond is any contact within 0.45 Å of the covalent radii's sum that no third atom bridges at over 80°. Formation energies have the Fermi level at the method's own valence edge, and exchange atoms with Cl₂ molecules. They leave out what the glass itself gained, where undoing the defect shows a gain. An atom's spin or share is that in its Voronoi cell.", "charges_tried": ["+1", "0", "−1"], "site": "6 of 6", "place_angstrom": [3.26, 2.6, 9.31], "the_host_cells_atoms_by_number_of_bonds_in_r2scan": {"Hf": {"5": 1, "6": 12, "7": 19, "8": 4}, "O": {"2": 3, "3": 42, "4": 25, "5": 2}}, "structure_before_relaxing_made_from_the_r2scan_host": {"lattice_angstrom": [[11.318, 0.218, -0.187], [0.216, 10.967, -0.018], [-0.187, -0.018, 10.689]], "positions_angstrom": {"Hf1": [10.1, 7.27, 6.88], "Hf2": [10.08, 7.34, -0.16], "Hf3": [4.22, 4.71, 1.27], "Hf4": [3.18, 8.56, 7.41], "Hf5": [4.3, 5.72, 5.97], "Hf6": [0.74, 1.91, 9.26], "Hf7": [3.31, 7.65, 10.53], "Hf8": [9.92, 6.94, 3.65], "Hf9": [4.31, 1.42, 3.61], "Hf10": [8.03, 4.73, 6.18], "Hf11": [7.99, 10.23, 10.1], "Hf12": [1.18, 5.61, 9.34], "Hf13": [7.8, 1.91, 4.42], "Hf14": [5.63, 3.45, 8.88], "Hf15": [8.94, 9.8, 5.06], "Hf16": [10.22, 3.78, 3.94], "Hf17": [-0.33, 9.79, 8.67], "Hf18": [8.78, 4.35, 9.51], "Hf19": [6.71, 10.39, 2.45], "Hf20": [6.57, 7.14, 8.35], "Hf21": [2.04, 3.28, 3.38], "Hf22": [1.45, 6.5, 2.17], "Hf23": [1.15, 5.49, 5.66], "Hf24": [7.9, 4.55, 2.11], "Hf25": [3.75, 8.6, 3.21], "Hf26": [6.62, 7.55, 4.53], "Hf27": [10.22, 2.08, 1.03], "Hf28": [1.9, 0.21, 1.03], "Hf29": [3.78, 1.9, 6.77], "Hf30": [4.54, -0.04, 9.56], "Hf31": [0.54, 1.5, 5.99], "Hf32": [6.94, 7.34, 1.05], "Hf33": [6.18, 10.42, 6.59], "Hf34": [1.08, 9.06, 5.13], "Hf35": [10.05, 9.96, 1.89], "Hf36": [8.76, 1.84, 7.6], "O37": [9.69, 5.17, 2.56], "O38": [3.11, 9.21, 5.15], "O39": [9.78, 5.43, 5.28], "O40": [1.72, 8.12, 3.36], "O41": [7.88, 0.41, 6.14], "O42": [3.01, 9.28, 1.21], "O43": [3.91, 9.16, 9.28], "O44": [-0.02, 0.03, 1.91], "O45": [1.46, 3.71, 9.03], "O46": [4.67, 6.93, 7.61], "O47": [5.22, 1.12, 5.49], "O48": [6.82, 5.11, 8.75], "O49": [8.09, 9.11, 1.48], "O50": [5.84, 8.35, 2.53], "O51": [0.67, 3.43, 5.29], "O52": [7.43, 2.56, 8.99], "O53": [6.85, 9.63, 4.55], "O54": [2.89, 4.73, 4.82], "O55": [10.83, 1.2, 7.48], "O56": [6.56, 8.44, 6.69], "O57": [8.64, 3.49, 0.59], "O58": [6.64, 10.46, 8.54], "O59": [4.18, 3.32, 2.84], "O60": [8.41, 6.46, 7.53], "O61": [6.31, 1.42, 3.07], "O62": [10.65, 7.96, 8.67], "O63": [4.65, 7.15, 4.48], "O64": [10.56, 7.67, 1.81], "O65": [8.84, 0.55, 0.82], "O66": [4.28, 10.51, 7.26], "O67": [7.81, 4.04, 4.18], "O68": [8.43, 6.07, 0.42], "O69": [6.09, 5.48, 1.71], "O70": [6.28, 10.68, 0.41], "O71": [13.85, 1.58, 2.38], "O72": [8.97, 2.56, 2.78], "O73": [8.68, 7.77, 5.19], "O74": [9.27, 3.87, 7.57], "O75": [4.69, 10.48, 3.01], "O76": [0.48, 5.53, 3.71], "O77": [0.31, 5.68, 7.47], "O78": [3.1, 5.57, 10.33], "O79": [8.67, 10.98, 3.39], "O80": [-0.68, 5.29, -0.74], "O81": [1.95, 1.55, 7.47], "O82": [4.43, 3.86, 7.11], "O83": [10.03, 2.55, 9.59], "O84": [2.17, 4.61, 1.87], "O85": [4.95, 3.51, 10.67], "O86": [4.87, 1.65, 8.45], "O87": [10.4, 9.15, 3.78], "O88": [9.76, 2.22, 5.3], "O89": [2.78, 1.97, 4.98], "O90": [3.51, 6.84, 1.9], "O91": [2.57, 6.8, 6.28], "O92": [0.65, 10.94, 4.84], "O93": [10.21, 9.42, -0.15], "O94": [1.0, 6.91, 0.3], "O95": [5.38, 7.29, 10.3], "O96": [8.98, 0.03, 8.69], "O97": [7.32, 2.83, 6.29], "O98": [11.37, 7.46, 5.24], "O99": [12.01, 2.19, 11.05], "O100": [2.2, 7.41, 8.86], "O101": [10.13, 9.39, 6.61], "O102": [0.15, 2.76, 2.81], "O103": [7.8, 8.15, 9.74], "O104": [3.03, 0.9, 10.38], "O105": [7.86, 6.76, 3.06], "O106": [1.33, 9.34, 7.2], "O107": [0.72, -0.22, 9.83], "O108": [6.39, 5.84, 5.77], "Cl109": [3.26, 2.6, 9.31]}}, "gap_in_hse06_ev": 5.61, "gap_in_r2scan_ev": 4.49, "levels": [{"charges": "+1/0", "above_valence_edge_in_hse06_ev": 2.07, "below_conduction_edge_in_hse06_ev": 3.54, "above_valence_edge_in_r2scan_ev": 1.21}, {"charges": "0/−1", "above_valence_edge_in_hse06_ev": 1.04, "below_conduction_edge_in_hse06_ev": 4.57, "above_valence_edge_in_r2scan_ev": 0.31}, {"charges": "+1/−1", "above_valence_edge_in_hse06_ev": 1.56, "below_conduction_edge_in_hse06_ev": 4.06, "above_valence_edge_in_r2scan_ev": 0.76}], "vertical_levels": [{"from_charge": "0", "to_charge": "−1", "above_valence_edge_in_hse06_ev": 2.51, "below_conduction_edge_in_hse06_ev": 3.1}], "u_by_charge_in_hse06_ev": {"0": -1.03}, "states_in_hse06": [{"charge": "+1", "unpaired_electrons": 0, "carriers": "on or beside the defect", "lowest_of_the_charges_tried_at_fermi_levels": "below 1.56 eV", "formation_energy_in_hse06_ev": -0.41, "formation_energy_in_r2scan_ev": 0.0, "correction_included_in_hse06_ev": 0.27, "bonds_of_the_added_Cl": "O at 1.74, O at 2.07 Å", "new_bonds_between_anions": ["O104–Cl109 at 1.74 Å"], "unpaired_electrons_tried_in_either_method": [0, 2], "starts": {"HSE06": 2, "r²SCAN": 25}, "largest_force_ev_per_angstrom": 0.029, "relaxed_positions_of_atoms_that_moved_over_0.15_angstrom": {"Hf3": [4.24, 4.85, 1.44], "Hf28": [1.75, 0.14, 1.06], "Hf29": [3.67, 2.4, 6.62], "Hf30": [4.58, -0.1, 9.33], "O43": [3.68, 9.24, 9.38], "O47": [5.03, 1.22, 5.54], "O54": [2.97, 4.39, 5.36], "O59": [4.13, 3.38, 2.99], "O66": [4.38, 10.22, 7.3], "O69": [6.09, 5.65, 1.9], "O81": [1.97, 1.7, 7.4], "O82": [4.61, 4.1, 7.33], "O85": [5.41, 3.78, 10.97], "O86": [4.72, 1.68, 8.22], "O89": [2.62, 1.83, 4.89], "Cl109": [4.02, 2.25, 10.82]}}, {"charge": "0", "unpaired_electrons": 1, "carriers": "on or beside the defect", "formation_energy_in_hse06_ev": 1.66, "formation_energy_in_r2scan_ev": 1.21, "bonds_of_the_added_Cl": "Hf at 2.62, Hf at 2.67 Å", "atoms_with_most_spin": [{"atom": "O45", "spin": 0.74, "from_the_added_atom_angstrom": 2.3, "bonds": "Hf at 2.06, Hf at 2.14 Å"}, {"atom": "Cl109", "spin": 0.18}], "other_minima": [{"uncorrected_energy_over_this_in_hse06_ev": -0.24, "unpaired_electrons": 1, "carriers": "some trapped elsewhere in the film"}], "unpaired_electrons_tried_in_either_method": [1], "starts": {"HSE06": 2, "r²SCAN": 26}, "largest_force_ev_per_angstrom": 0.012, "relaxed_positions_of_atoms_that_moved_over_0.15_angstrom": {"Hf2": [9.96, 7.39, -0.27], "Hf3": [4.44, 4.94, 1.65], "Hf4": [3.26, 8.48, 7.52], "Hf6": [0.64, 1.78, 9.15], "Hf7": [3.19, 7.73, 10.77], "Hf10": [7.98, 4.58, 6.13], "Hf11": [7.94, 10.09, 9.99], "Hf12": [0.99, 5.82, 9.2], "Hf13": [7.9, 1.78, 4.44], "Hf14": [5.66, 3.46, 9.28], "Hf16": [10.16, 3.81, 3.78], "Hf18": [8.73, 4.44, 9.38], "Hf20": [6.76, 7.2, 8.37], "Hf24": [7.62, 4.05, 2.04], "Hf25": [3.7, 8.66, 3.35], "Hf29": [3.8, 2.1, 6.84], "Hf32": [6.77, 7.32, 1.09], "Hf34": [1.04, 8.99, 5.3], "O37": [9.21, 5.19, 2.56], "O39": [9.66, 5.35, 5.19], "O40": [1.69, 8.04, 3.55], "O42": [2.87, 9.31, 1.41], "O43": [3.66, 9.18, 9.49], "O45": [1.24, 3.81, 8.85], "O46": [4.82, 7.03, 7.56], "O47": [5.14, 1.11, 5.62], "O48": [6.68, 5.05, 8.7], "O49": [8.14, 9.08, 1.2], "O50": [5.72, 8.47, 2.44], "O56": [6.75, 8.47, 6.74], "O57": [8.84, 3.65, 0.51], "O58": [6.74, 10.79, 8.48], "O59": [4.28, 3.37, 2.98], "O60": [8.49, 6.16, 7.59], "O62": [11.04, 7.76, 8.67], "O64": [10.63, 7.53, 1.72], "O66": [4.42, 10.27, 7.43], "O67": [7.71, 3.82, 4.16], "O68": [8.21, 6.31, -0.04], "O69": [6.24, 5.61, 2.37], "O70": [6.32, 10.84, 0.43], "O72": [8.94, 2.46, 2.65], "O76": [0.32, 5.43, 3.64], "O77": [0.17, 5.53, 7.38], "O78": [4.82, 6.51, 10.93], "O84": [2.31, 4.7, 1.95], "O85": [5.77, 3.74, 11.29], "O86": [4.73, 1.77, 8.6], "O88": [9.85, 2.2, 5.09], "O90": [3.45, 6.88, 2.12], "O93": [10.46, 9.38, -0.16], "O94": [1.44, 6.88, 0.32], "O95": [6.31, 8.39, 9.96], "O97": [7.37, 2.66, 6.31], "O100": [2.55, 7.04, 8.94], "O102": [0.13, 2.86, 2.66], "O103": [8.56, 8.33, 8.95], "O104": [3.19, 0.81, 10.53], "O105": [7.94, 7.37, 2.98], "O106": [1.37, 9.2, 7.36], "Cl109": [3.2, 4.13, 10.07]}}, {"charge": "−1", "unpaired_electrons": 0, "lowest_of_the_charges_tried_at_fermi_levels": "above 1.56 eV", "formation_energy_in_hse06_ev": 2.7, "formation_energy_in_r2scan_ev": 1.52, "correction_included_in_hse06_ev": -0.17, "bonds_of_the_added_Cl": "Hf at 2.51, Hf at 2.60, Hf at 2.92 Å", "unpaired_electrons_tried_in_either_method": [0], "starts": {"HSE06": 1, "r²SCAN": 16}, "largest_force_ev_per_angstrom": 0.046, "relaxed_positions_of_atoms_that_moved_over_0.15_angstrom": {"Hf2": [9.99, 7.4, -0.29], "Hf3": [4.44, 4.93, 1.66], "Hf4": [3.24, 8.44, 7.55], "Hf6": [0.62, 1.9, 9.14], "Hf7": [3.15, 7.68, 10.76], "Hf10": [7.97, 4.59, 6.13], "Hf11": [7.95, 10.09, 9.99], "Hf12": [0.98, 5.65, 9.18], "Hf13": [7.89, 1.78, 4.45], "Hf14": [5.65, 3.44, 9.32], "Hf16": [10.15, 3.81, 3.79], "Hf18": [8.71, 4.43, 9.38], "Hf20": [6.76, 7.2, 8.38], "Hf24": [7.62, 4.06, 2.05], "Hf25": [3.68, 8.66, 3.33], "Hf29": [3.79, 2.09, 6.85], "Hf32": [6.78, 7.34, 1.08], "Hf34": [1.05, 9.01, 5.28], "Hf36": [8.71, 1.75, 7.73], "O37": [9.22, 5.2, 2.57], "O39": [9.64, 5.35, 5.19], "O40": [1.68, 8.02, 3.54], "O42": [2.83, 9.28, 1.39], "O43": [3.63, 9.15, 9.51], "O45": [1.1, 3.75, 8.74], "O46": [4.83, 7.02, 7.56], "O47": [5.11, 1.08, 5.63], "O48": [6.67, 5.03, 8.7], "O49": [8.13, 9.09, 1.2], "O50": [5.73, 8.47, 2.45], "O56": [6.75, 8.46, 6.75], "O57": [8.86, 3.66, 0.53], "O58": [6.75, 10.8, 8.47], "O59": [4.29, 3.37, 2.99], "O60": [8.48, 6.17, 7.58], "O62": [11.04, 7.78, 8.68], "O64": [10.63, 7.53, 1.72], "O66": [4.43, 10.2, 7.45], "O67": [7.7, 3.82, 4.17], "O68": [8.21, 6.34, -0.07], "O69": [6.25, 5.62, 2.37], "O70": [6.34, 10.84, 0.42], "O72": [8.93, 2.46, 2.66], "O76": [0.31, 5.43, 3.64], "O77": [0.15, 5.61, 7.35], "O78": [4.84, 6.55, 10.94], "O84": [2.31, 4.69, 1.97], "O85": [5.83, 3.73, 11.32], "O86": [4.72, 1.75, 8.61], "O88": [9.84, 2.2, 5.09], "O90": [3.45, 6.86, 2.11], "O93": [10.46, 9.4, -0.15], "O94": [1.41, 6.8, 0.31], "O95": [6.31, 8.43, 9.94], "O97": [7.35, 2.66, 6.32], "O100": [2.53, 6.98, 8.93], "O102": [0.13, 2.87, 2.66], "O103": [8.57, 8.32, 8.95], "O104": [3.26, 0.78, 10.59], "O105": [7.95, 7.38, 2.98], "O106": [1.37, 9.2, 7.34], "Cl109": [3.29, 4.17, 10.15]}}]}